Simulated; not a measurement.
{"formula": "C8H12BClN4Se2Zn", "space_group": "P-1", "property": "Bader charges", "method": {"name": "r²SCAN+rVV10, with Bader's analysis of the density", "program": "our DFT code", "known_error": "In our tests on over 100 crystals, our DFT code's and VASP's mean charges of an element differed by 0.01 e in the median, and by about 0.3 e at most, in perchlorates, where our DFT code's match a calculation with all the electrons."}, "notes": ["Sites are numbered by element in the order of the structure's list, and are given only where an element's atoms differ by 0.05 e or more.", "A Bader charge is not an oxidation state: in a salt it's usually smaller, and in an alloy it also counts how the atoms share the space.", "Our own script averages the atoms' charges, and gives any maximum of the density on a bond between two like atoms of a non-metal or metalloid to those atoms.", "The remaining notes are on the crystal's structure and ground state.", "In a crystal of molecules, the gap in r²SCAN+rVV10 was typically 35 to 45% narrower than by G₀W₀ in our tests."], "values": {"mean_charges_e": {"Zn": 0.95, "B": 2.07, "C": 0.49, "N": -1.41, "H": -0.02, "Se": -0.16, "Cl": -0.69}, "charges_of_unlike_sites_e": {"C1": 0.31, "C2": 0.4, "C3": 0.37, "C4": 0.85, "C5": 0.41, "C6": 0.88, "C7": 0.38, "C8": 0.31, "N1": -1.33, "N2": -1.5, "N3": -1.33, "N4": -1.5, "H1": 0.08, "H2": 0.08, "H3": 0.14, "H4": 0.14, "H5": 0.12, "H6": 0.06, "H7": -0.62, "H8": 0.07, "H9": 0.14, "H10": -0.63, "H11": 0.06, "H12": 0.08}, "mean_basin_volumes_Å3": {"Zn": 13.4, "B": 2.3, "C": 9.7, "N": 11.4, "H": 6.6, "Se": 31.5, "Cl": 35.2}}, "structure": {"cell": {"a": 7.394, "b": 8.295, "c": 11.631, "alpha": 71.59, "beta": 78.37, "gamma": 71.43}, "sites": [["Zn", "2i", 0.0967, 0.0759, 0.3295], ["B", "2i", 0.4837, 0.0779, 0.7467], ["C", "2i", 0.2182, 0.717, -0.0078], ["C", "2i", 0.3009, 0.3622, 0.6016], ["C", "2i", 0.3013, 0.4385, 0.4798], ["C", "2i", 0.3241, 0.8177, 0.1416], ["C", "2i", 0.3692, 0.2162, 0.9284], ["C", "2i", 0.4483, 0.7985, 0.4891], ["C", "2i", 0.448, 0.2709, 0.9999], ["C", "2i", 0.4879, 0.6323, 0.7059], ["N", "2i", 0.3606, 0.751, 0.0445], ["N", "2i", 0.4573, 0.2153, 0.6206], ["N", "2i", 0.4585, 0.3367, 0.4244], ["N", "2i", 0.4889, 0.8383, 0.1594], ["H", "2i", 0.1401, 0.6338, 0.0628], ["H", "2i", 0.1186, 0.8413, 0.9497], ["H", "2i", 0.2005, 0.4002, 0.6759], ["H", "2i", 0.2061, 0.5543, 0.4272], ["H", "2i", 0.2247, 0.2098, 0.9326], ["H", "2i", 0.2915, 0.6481, -0.0766], ["H", "2i", 0.3418, 0.0262, 0.7833], ["H", "2i", 0.449, 0.7575, 0.7291], ["H", "2i", 0.3858, 0.3186, 0.0791], ["H", "2i", 0.3774, 0.0461, 0.2627], ["H", "2i", 0.3877, 0.4571, 0.249], ["H", "2i", 0.3661, 0.5758, 0.7341], ["Se", "2i", 0.0813, 0.8628, 0.2305], ["Se", "2i", 0.2335, 0.9791, 0.5226], ["Cl", "2i", 0.0362, 0.3592, 0.2234]], "relaxed_in": "r²SCAN+rVV10", "starting_structure": "a measured one from the Crystallography Open Database"}, "ground_state": {"method": "r²SCAN+rVV10", "program": "our DFT code", "energy_above_hull_meV_per_atom": 253, "magnetic_order": "none"}, "notes_on_the_results": {"notes": ["The remaining notes are on the crystal's structure and ground state.", "Its volume ends 6% smaller than in the measured structure from which it began. The calculation leaves out thermal and zero-point expansion."]}, "run_times": {"this_property": ["Our DFT code, r²SCAN+rVV10 single point with Bader charges (58 atoms, 60 k-points): 64 s on 16 vCPUs (Intel Xeon)."]}}